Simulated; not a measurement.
{"formula": "BiFeTaO6", "space_group": "P4_2nm", "property": "Bader charges", "method": {"name": "r²SCAN+U (U = 2.5 eV on Fe), with Bader's analysis of the density", "program": "our DFT code", "known_error": "In our tests on over 100 crystals, our DFT code's and VASP's mean charges of an element differed by 0.01 e in the median, and by about 0.3 e at most, in perchlorates, where our DFT code's match a calculation with all the electrons."}, "notes": ["A Bader charge is not an oxidation state: in a salt it's usually smaller, and in an alloy it also counts how the atoms share the space.", "Our own script averages the atoms' charges, and gives any maximum of the density on a bond between two like atoms of a non-metal or metalloid to those atoms.", "Electrons between the atoms, as in an electride, count as an atom's unless the density has a maximum there.", "The values leave out spin–orbit coupling.", "The remaining notes are on the crystal's structure and ground state.", "r²SCAN+U can choose the wrong magnetic order, or give one to a crystal that really has none."], "caution": "The crystal's structure or ground state is in some doubt; see the notes after the results.", "values": {"mean_charges_e": {"Bi": 2.27, "Fe": 1.99, "Ta": 3.01, "O": -1.21}, "mean_basin_volumes_Å3": {"Bi": 15.1, "Fe": 7.8, "Ta": 9.2, "O": 13.3}}, "structure": {"cell": {"a": 4.801, "c": 9.684}, "sites": [["Bi", "2a", 0, 0, 0], ["Fe", "2a", 0, 0, 0.3277], ["Ta", "2a", 0, 0, 0.6677], ["O", "4c", 0.1769, 0.1769, 0.4976], ["O", "4c", 0.203, 0.203, 0.8097], ["O", "4c", 0.2055, 0.2055, 0.1755]], "relaxed_in": "r²SCAN+U (U = 2.5 eV on Fe)", "starting_structure": "a calculated one from the Alexandria database"}, "ground_state": {"method": "r²SCAN+U", "program": "our DFT code", "energy_above_hull_meV_per_atom": 107, "magnetic_order": "antiferromagnetic"}, "notes_on_the_results": {"notes": ["The remaining notes are on the crystal's structure and ground state.", "The crystal comes out as a metal with its U, which suits insulators: a U favours moments, and an order of charges or orbitals that would open a gap can be missed."]}, "run_times": {"this_property": ["Our DFT code, r²SCAN+U single point with Bader charges (36 atoms, 192 k-points, spin-polarised): 1.8 min on 16 vCPUs (AMD EPYC)."]}}